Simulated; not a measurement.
{"formula": "CeCr2Al20", "space_group": "Fd-3m", "property": "relaxed structure and formation energy", "method": {"name": "r²SCAN", "program": "dft", "known_error": "On magnetic metals in our tests, it missed measured formation enthalpies by 0.08 eV per atom and volumes by 2% on average."}, "notes": ["A learned potential took the relaxation's first steps, and DFT finished it. No distortion of lower symmetry was looked for, except any that an order of spins or orbitals brings, so the crystal may be unstable against one.", "The hull is built from a list of measured and predicted phases of these elements, in the same method. Most of those were relaxed by a learned potential and then loosely by DFT, which in a few left the potential's cell as it was.", "In our tests the cohesive energies of 22 transition metals missed by 0.4 eV per atom on average, and a compound carries its elements' errors in proportion.", "The states at the Fermi level are averaged over about 0.1 eV.", "A label such as Al1 counts that element's sites, in the structure's order.", "Our list of phases has no other structure of this formula, so none was compared.", "r²SCAN leaves the 4f electron of trivalent Ce at the Fermi level, which can make an insulator a metal. A partly filled 4f shell has several states in r²SCAN, and a calculation can end in one that is up to 0.1 eV per atom above the lowest. r²SCAN puts the magnetic metals Cr, Fe and Co too low in energy beside many of their compounds, so one that has been made can seem unstable, most of all where that element is among its competing phases. In our tests, the formation energies of CoSb, Co₂P, Zr₂Co, HfCo₂, FeGe, FeSi and Cr₃Si lay about 0.1 to 0.2 eV per atom above measured ones, but those of Pt's alloys with Cr or Fe (CrPt₃, FePt, FePt₃ and Fe₃Pt) lay about as far below.", "r²SCAN can give a metal moments that are too large, or that the real one lacks, and can choose the wrong order."], "values": {"formation_energy_eV_per_atom": -0.165, "energy_above_hull_meV_per_atom": 0, "cohesive_energy_eV_per_atom": 3.76, "band_gap_eV": 0.0, "states_at_fermi_level_per_eV_per_atom": 0.46, "unenhanced_sommerfeld_coefficient_mJ_per_K2_per_mol_of_atoms": 1.09, "density_g_per_cm3": 3.5, "volume_Å3_per_atom": 16.15, "magnetic_order": "ferromagnetic", "kind_of_order_is_decided_in_this_method": true, "net_moment_μB_per_formula_unit": 3.03, "dimensions_of_bonding": 3, "is_polar": false, "nearest_neighbours_Å": {"Cr–Al": 2.55, "Al–Al": 2.71, "Ce–Al": 3.11}, "neighbours": {"Ce": "16 Al (4 at 3.11 and 12 at 3.19 Å)", "Cr": "12 Al (6 at 2.55 and 6 at 2.76 Å) [icosahedron]", "Al1": "12 Al at 3.08 Å and 2 Ce at 3.11 Å", "Al2": "2 Cr at 2.55 Å and 10 Al (2 at 2.71, 4 at 2.76 and 4 at 2.81 Å)", "Al3": "10 Al at 2.71 to 3.08 Å, 1 Cr at 2.76 Å and 1 Ce at 3.19 Å"}, "lowest_mixture_of_other_formulas": [{"formula": "Al", "share_of_atoms": 0.449}, {"formula": "CrAl3", "space_group": "I4/mmm", "share_of_atoms": 0.348, "formation_energy_eV_per_atom": -0.201, "structure_is_from": "the Materials Project"}, {"formula": "Ce3Al11", "space_group": "Immm", "share_of_atoms": 0.203, "formation_energy_eV_per_atom": -0.395, "structure_is_from": "the Materials Project"}], "energy_above_that_mixture_meV_per_atom": -15}, "measured": ["Measured at 298 K: a = 14.491 Å (Kangas et al., Journal of Solid State Chemistry, 2012; COD 1562872). The relaxed volume is 2.4% smaller. In the measured cell, the relaxed fractional coordinates put every atom within 0.02 Å of its measured place.", "Measured: volume 16.54 Å³/atom (298 K, diffraction)."], "structure": {"origin_choice": 2, "cell": {"a": 14.375}, "sites": [["Ce", "8a", 0.125, 0.125, 0.125], ["Cr", "16d", 0.5, 0.5, 0.5], ["Al", "16c", 0, 0, 0], ["Al", "48f", 0.4894, 0.125, 0.125], ["Al", "96g", 0.0584, 0.0584, 0.3263]], "relaxed_in": "r²SCAN", "before_relaxation": {"source": "a measured one from the Crystallography Open Database", "space_group": "Fd-3m", "origin_choice": 2, "cell": {"a": 14.491}, "sites": [["Ce", "8a", 0.125, 0.125, 0.125], ["Cr", "16d", 0.5, 0.5, 0.5], ["Al", "16c", 0, 0, 0], ["Al", "48f", 0.4883, 0.125, 0.125], ["Al", "96g", 0.0587, 0.0587, 0.326]]}}, "notes_on_the_results": {"notes": ["The formation energy is relative to fcc Ce, antiferromagnetic bcc Cr and fcc Al.", "The relaxed crystal is itself among the listed phases, one from the Materials Project, and the Materials Project or the COD lists a sample in its space group."]}, "run_times": {"relaxation_and_ground_state": ["The learned potential PET-OMat, first guess at the structure, which DFT may not use (46 atoms): 11 s on 4 vCPUs (Intel Xeon).", "r²SCAN single point (46 atoms, 16 k-points, spin-polarised): 2.4 min on 4 vCPUs (AMD EPYC).", "r²SCAN single point, 10 runs: from 44 s (46 atoms, 4×4×4 k-mesh, spin-polarised, light settings) to 15 min (46 atoms, 5×5×5 k-mesh, spin-polarised) on 16 vCPUs, summing to 41 min.", "r²SCAN relaxation (46 atoms, 4×4×4 k-mesh, spin-polarised, 4 steps): 2.0 min on 16 vCPUs (AMD EPYC).", "r²SCAN relaxation (46 atoms, 4×4×4 k-mesh, spin-polarised, 5 steps): 17 min on 32 vCPUs (AMD EPYC).", "r²SCAN relaxation, with its SCF unconverged (46 atoms, 4×4×4 k-mesh, spin-polarised, 2 steps): 15 min on 16 vCPUs (AMD EPYC).", "r²SCAN single point with band energies (46 atoms, 5×5×5 k-mesh, bands at 32 k-points, spin-polarised): 85 s on 16 vCPUs (AMD EPYC).", "Together these used 25 vCPU-hours."]}}